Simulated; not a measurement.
{"formula": "Ca3Pd2Zn3", "space_group": "Cmcm", "property": "relaxed structure and formation energy", "method": {"name": "r²SCAN", "program": "dft", "known_error": "On alloys and other crystals with few anions or none in our tests, it missed measured formation enthalpies by 0.05 eV per atom and volumes by 1.5% on average. Its competing phases and elements may have used any of our builds. Put on one zero, their energies agreed within 0.13 meV per atom in nine of ten, but about one magnetic run in fifty ended in another state."}, "notes": ["A learned potential took the relaxation's first steps, and DFT finished it. No distortion of lower symmetry was looked for, except any that an order of spins or orbitals brings, so the crystal may be unstable against one.", "The hull is built from a list of measured and predicted phases of these elements, in the same method. Most of those were relaxed by a learned potential and then loosely by DFT, which in a few left the potential's cell as it was.", "In our tests the cohesive energies of 22 transition metals missed by 0.4 eV per atom on average, and a compound carries its elements' errors in proportion.", "The states at the Fermi level are averaged over about 0.1 eV.", "A label such as Ca1 counts that element's sites, in the structure's order.", "The formation energy is relative to fcc Ca, fcc Pd (ferromagnetic in r²SCAN, unlike the real metal; the moments lower that metal by about 10 meV per Pd atom) and hcp Zn.", "Our list of phases has no other structure of this formula, so none was compared."], "values": {"formation_energy_eV_per_atom": -0.537, "energy_above_hull_meV_per_atom": 21, "cohesive_energy_eV_per_atom": 2.89, "band_gap_eV": 0.0, "states_at_fermi_level_per_eV_per_atom": 0.47, "unenhanced_sommerfeld_coefficient_mJ_per_K2_per_mol_of_atoms": 1.11, "density_g_per_cm3": 5.08, "volume_Å3_per_atom": 21.64, "magnetic_order": "none", "dimensions_of_bonding": 3, "is_polar": false, "nearest_neighbours_Å": {"Pd–Zn": 2.54, "Ca–Zn": 3.02, "Ca–Pd": 3.07}, "neighbours": {"Ca1": "5 Zn (2 at 3.02, 1 at 3.15 and 2 at 3.24 Å), 4 Pd at 3.28 Å and 6 Ca (2 at 3.73 and 4 at 3.80 Å)", "Ca2": "4 Pd (2 at 3.07, 1 at 3.08 and 1 at 3.34 Å), 7 Zn at 3.08 to 3.29 Å and 4 Ca (1 at 3.65, 1 at 3.73 and 2 at 3.80 Å)", "Pd": "4 Zn (1 at 2.54, 2 at 2.57 and 1 at 2.68 Å) and 6 Ca at 3.07 to 3.34 Å", "Zn1": "2 Pd at 2.54 Å (125° apart) and 7 Ca (2 at 3.02, 1 at 3.15 and 4 at 3.25 Å)", "Zn2": "3 Pd (2 at 2.57 and 1 at 2.68 Å), 1 Zn at 2.80 Å and 6 Ca at 3.08 to 3.29 Å"}, "shortest_distances_of_other_pairs_Å": {"Pd–Pd": 3.84}, "lowest_mixture_of_other_formulas": [{"formula": "Ca2Pd2Zn", "space_group": "Immm", "share_of_atoms": 0.625, "formation_energy_eV_per_atom": -0.701, "structure_is_by_analogy": true}, {"formula": "CaZn2", "space_group": "Imma", "share_of_atoms": 0.375, "formation_energy_eV_per_atom": -0.318, "structure_is_from": "the Materials Project"}], "energy_above_that_mixture_meV_per_atom": 21}, "structure": {"cell": {"a": 4.405, "b": 10.428, "c": 15.077}, "sites": [["Ca", "4c", 0, 0.123, 0.25], ["Ca", "8f", 0, 0.413, 0.1049], ["Pd", "8f", 0, 0.2914, 0.6003], ["Zn", "4c", 0, 0.8206, 0.25], ["Zn", "8f", 0, 0.1244, 0.0351]], "relaxed_in": "r²SCAN", "before_relaxation": {"source": "a calculated one from the Alexandria database", "space_group": "Cmcm", "cell": {"a": 4.437, "b": 10.563, "c": 15.117}, "sites": [["Ca", "4c", 0, 0.1288, 0.25], ["Ca", "8f", 0, 0.4144, 0.1052], ["Pd", "8f", 0, 0.2909, 0.6023], ["Zn", "4c", 0, 0.8301, 0.25], ["Zn", "8f", 0, 0.1237, 0.035]]}}, "notes_on_the_results": {"notes": ["No lower state came from starting with parallel or opposed spins."]}, "run_times": {"relaxation_and_ground_state": ["The learned potential PET-MAD, first guess at the structure, which DFT may not use (16 atoms): 10 s on 4 vCPUs (Intel Xeon).", "r²SCAN single point, 2 runs (16 atoms): 28 s (40 k-points, spin-polarised) and 30 s (120 k-points, light settings) on 4 vCPUs.", "r²SCAN single point, 9 runs: from 13 s to 55 s (both of those: 16 atoms, 120 k-points, spin-polarised, light settings) on 16 vCPUs, summing to 4.2 min.", "r²SCAN relaxation, 2 runs (16 atoms): 19 s (120 k-points, 5 steps) and 24 s (288 k-points, 4 steps) on 16 vCPUs (AMD EPYC).", "r²SCAN single point with band energies (16 atoms, 180 k-points, bands at 147 k-points): 31 s on 16 vCPUs (AMD EPYC).", "Together these used 91 vCPU-minutes."]}}